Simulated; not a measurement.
{"formula": "Y3Al5O12", "space_group": "Ia-3d", "property": "the electronic and static permittivities, Born charges and optical vibrations at Γ", "method": {"name": "the dielectric response, starting from the crystal as relaxed in HSE06", "program": "our DFT code", "run_in": "HSE06", "as_run": ["Our DFT code calculated the response to a field and the vibrations at Γ by perturbation theory in HSE06, for the relaxed crystal. The force constants come from a coarser k-mesh than usual, and are corrected by the change that r²SCAN shows between the two."], "by_quantity": ["birefringence: HSE06, of the electrons alone, at long wavelengths; in size", "refractive index: HSE06, of the electrons alone, at long wavelengths"], "in_general": "Perturbation theory gives the electronic permittivity and, except in most magnets, the Born charges. Where it can't take the ground state's functional, another stands in. Harmonic vibrations give the ions' part. Against measurements, r²SCAN's electronic permittivity was typically 5% off (HSE06's 2%), at worst 31% high or 66% low, and the top frequency 3%. Across 120 crystals, r²SCAN's static permittivity was typically 4% off below 20, and 21% above. Our DFT code gives the electrons' response and force constants. A repeat uses VASP. Our own scripts take slopes where runs give only forces or Berry phases, impose symmetry and sum rules, find the modes, and apply Gonze and Lee's formulas."}, "notes": ["Our DFT code calculated the response to a field and the vibrations at Γ by perturbation theory in HSE06, for the relaxed crystal. The force constants come from a coarser k-mesh than usual, and are corrected by the change that r²SCAN shows between the two."], "values": {"electronic_permittivity": 3.3, "static_permittivity": 11.2, "refractive_index": 1.816, "birefringence": 0, "lowest_optical_vibration_at_Γ_in_cm⁻¹": 119, "highest_vibration_at_Γ_without_the_longitudinal_shift_in_cm⁻¹": 871, "highest_vibration_at_Γ_with_the_longitudinal_shift_in_cm⁻¹": 871}, "structure": {"cell": {"a": 11.995}, "sites": [["Y", "24c", 0.125, 0, 0.25], ["Al", "16a", 0, 0, 0], ["Al", "24d", 0.375, 0, 0.25], ["O", "96h", 0.0304, 0.0503, 0.6491]], "relaxed_in": "HSE06", "starting_structure": "a measured one from the Crystallography Open Database"}, "notes_on_the_results": {"notes": ["Electronic permittivity ε∞, with the ions held: 3.30. Well below the gap and above the vibrations, the mean gives a refractive index of 1.816.", "Born charges in e, as means over directions: Y +3.65, Al1 +3.03, Al2 +2.69 (principal values +2.52, +2.52 and +3.02), O −2.09 (principal values −2.27, −2.08 and −1.93).", "Static permittivity, with the ions free and the cell held: 11.2. Of the 7.88 that the ions add to the mean, 1.82 comes from the vibration at 158 cm⁻¹ (kinetic energy 60% Y, 21% O and 19% Al), 1.21 from that at 453 cm⁻¹ (74% Al and 23% O) and 0.86 from that at 433 cm⁻¹ (63% O and 36% Al). The lowest vibration that adds 0.1 or more is at 119 cm⁻¹ (83% Y and 10% O), and adds 0.11. The polar vibrations' mean frequency, weighted by what each adds and taken over inverse squares, is 249 cm⁻¹.", "Optical vibrations at Γ, without the longitudinal shift, run from 119 to 871 cm⁻¹, and number 237. The lowest one's kinetic energy is 83% Y and 10% O, and the highest one's 58% O and 42% Al. With the field that a long polar wave brings, the polar vibrations reach 861 cm⁻¹ at most, so the highest frequency is still the 871 of one that isn't polar."]}, "run_times": {"this_calculation": ["Our DFT code, HSE06 DFPT Γ-point phonons with their ground state (80 atoms, 2×2×2 k-mesh): 7.5 min on 32 vCPUs (AMD EPYC).", "Our DFT code, r²SCAN DFPT Γ-point phonons with their ground state, 2 runs (80 atoms): 57 s (2×2×2 k-mesh) and 4.7 min (3×3×3 k-mesh) on 16 vCPUs.", "Our DFT code, HSE06 single point (80 atoms, 2×2×2 k-mesh): 1.7 min on 16 vCPUs (Intel Xeon).", "Our DFT code, HSE06 DFPT permittivity and Born charges with their ground state (80 atoms, 2×2×2 k-mesh): 4.3 min on 32 vCPUs (AMD EPYC).", "Together these used 8.3 vCPU-hours."]}}